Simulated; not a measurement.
{"formula": "Sc6Al2O", "space_group": "Fm-3m", "property": "surface energy and work function", "of": {"face": "(1 0 0)", "terminations": ["Sc2Al2, with Sc4O at 2.21 Å beneath it as cut", "Sc4O, with Sc2Al2 at 2.21 Å beneath it as cut"]}, "method": {"name": "r²SCAN on a slab", "program": "dft", "known_error": "In our r²SCAN tests on four faces of Fe and Ni, work functions were 0.25 to 1.0 eV too low, and Fe's mean surface energy matched measurement; other magnets' are untested."}, "notes": ["The slab was started in the crystal's magnetic order, and no other was tried at the face.", "The surface stress is rough: in our test on one face of a metal, it went from 0.8 to 1.9 N/m with the mesh and the thickness.", "The cut breaks 20.5 Sc–Al (3.12 to 3.13 Å), 20.5 Sc–Sc (3.10 to 3.14 Å) and 2.6 Sc–O (2.20 Å) bonds per nm², for the two new faces together.", "The slab's two sides differ, so its energy and stress are their means, and any pair of numbers is in the order of the terminations.", "The slab is bare and stoichiometric. A learned potential (PET-OMat) chose its cut and starting positions, from which r²SCAN relaxed it, with its middle held. A reconstruction may have been missed, and no other thickness was tried."], "caution": "The crystal's structure or ground state is in some doubt; see the notes after the results.", "structure": {"cell": {"a": 8.831}, "sites": [["Sc", "24e", 0.2489, 0, 0], ["Al", "8c", 0.25, 0.25, 0.25], ["O", "4a", 0, 0, 0]], "relaxed_in": "r²SCAN", "starting_structure": "a calculated one from the Alexandria database", "slab": {"atoms": 54, "thickness_A": 13.2, "surface_cell": {"a": 6.23, "b": 12.51, "gamma": 90.0}}}, "values": {"mean_surface_energy_J_per_m2": 1.3, "work_function_eV": [3.19, 3.51], "mean_tensile_surface_stress_averaged_over_directions_N_per_m": 1.6, "outer_atoms_move_out_from_slab_middle_A": [{"Sc": {"least": 0.02, "greatest": 0.15}, "Al": -0.19}, {"Sc": -0.05, "O": 0.07}]}, "ground_state": {"method": "r²SCAN", "program": "dft", "energy_above_hull_meV_per_atom": 40, "magnetic_order": "antiferromagnetic", "kind_of_order_is_decided_in_this_method": false}, "notes_on_the_results": {"notes": ["The remaining notes are on the crystal's structure and ground state.", "The magnetic order is undecided, since the lowest states are too close to rank with confidence. DFT often gives a metal weak moments that the real one lacks, so this one's may not be real.", "In its magnetic order, a distortion strains the crystal by up to 0.4%, which is averaged out in the structure that is given."]}, "run_times": {"this_property": ["The learned potential PET-OMat, first guess at the structure, which DFT may not use (18 atoms): 10 s on 4 vCPUs (AMD EPYC).", "The learned potential PET-OMat, screening and relaxations of candidate slabs, 4 runs: from 21 s (at most 96 atoms, 1 face) to 66 s (at most 96 atoms, 5 faces) on 16 vCPUs (AMD EPYC), summing to 3.0 min.", "r²SCAN relaxation in a fixed cell, 6 runs (spin-polarised, cell with vacuum): from 31 s (18 atoms, 36 k-points, 4 steps) to 9.5 min (72 atoms, 16 k-points, 6 steps) on 16 vCPUs, summing to 25 min.", "r²SCAN single point, 10 runs (spin-polarised): from 39 s (18 atoms, 81 k-points, cell with vacuum) to 13 min (72 atoms, 30 k-points, cell with vacuum) on 16 vCPUs (AMD EPYC), summing to 38 min.", "Together these used 18 vCPU-hours.", "These runs were for 6 cuts of its faces together."]}}